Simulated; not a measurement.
{"formula": "K2LiCrCl6", "space_group": "P-3m1", "property": "band gap", "method": {"name": "HSE06, without phonons or spin–orbit coupling", "program": "dft", "known_error": "In our tests on 44 magnetic insulators of 3d metals, HSE06 missed the measured gap, mostly an edge of absorption, by 0.7 eV on average, and was usually too wide."}, "notes": ["Whether the gap is direct is judged in the zone of the magnetic cell, which is twice as large as the crystal's primitive cell and folds its bands.", "Excitations within a partly filled d shell can absorb light far below this gap.", "The remaining notes are on the crystal's structure and ground state.", "r²SCAN+U+rVV10 can choose the wrong magnetic order, or give one to a crystal that really has none."], "structure": {"cell": {"a": 6.783, "c": 5.923}, "sites": [["K", "2d", "1/3", "2/3", 0.28], ["Li", "1a", 0, 0, 0], ["Cr", "1b", 0, 0, 0.5], ["Cl", "6i", 0.1623, 0.8377, 0.733]], "relaxed_in": "r²SCAN+U+rVV10 (U = 1 eV on Cr)", "starting_structure": "a calculated one, made by putting other elements into a structure from the Materials Project or the Crystallography Open Database and relaxing it with the learned potential PET-OMat"}, "values": {"band_gap_eV": 4.1, "gap_type": "indirect", "least_direct_gap_eV": 4.18, "sizes_of_the_largest_moments_within_atomic_spheres_μB": {"Cr": 2.75}}, "ground_state": {"method": "r²SCAN+U+rVV10", "program": "dft", "energy_above_hull_meV_per_atom": 0, "band_gap_eV": 3.02, "magnetic_order": "antiferromagnetic"}, "run_times": {"this_property": ["HSE06 single point with band energies (20 atoms, 16 k-points, bands at 4 k-points, spin-polarised): 1.9 min on 16 vCPUs (Intel Xeon)."]}}